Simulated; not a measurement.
{"title": "Selective deposition: a molecule's loss from a full layer of SiMe₂(C₂H₄CF₃)(NMe₂) [(dimethylamino)dimethyl(3,3,3-trifluoropropyl)silane] on bare Ru(0001), by heat", "notation": "A star marks what is bound to the surface. Where an atom or a bond is called the face's, it may be the layer's.", "scope": "Only a few sorts of loss were searched, and “the by-product” is whatever leaves the layer. The molecule's going back as it came isn't among them. What a scission leaves on the metal wasn't followed further.", "series": [{"series": "Selective deposition: a molecule's loss from a layer of SiMe₂(C₂H₄CF₃)(NMe₂) [(dimethylamino)dimethyl(3,3,3-trifluoropropyl)silane] on each surface, by heat", "what_changes": "the surface"}, {"series": "Selective deposition: a molecule's loss from a layer of each inhibitor on bare Ru(0001), by heat", "what_changes": "the inhibitor"}], "method": {"slab": "The slab was cut from the bulk crystal, with 4 atomic layers. The lowest 2 are held at the bulk's places. Its pattern was then repeated in a wider cell. It carries a layer of SiC₇H₁₅NF₃ from SiMe₂(C₂H₄CF₃)(NMe₂), held by C–Ru and N–Ru bonds (SiMe₂(C₂H₄CF₃)(NMe₂) → SiC₇H₁₅NF₃* + ½ H₂), with 3 in the cell, or 1.9 per nm². Learned potentials proposed that packing, and it's full by our own criterion. For each sort of loss up to three molecules were tried, from the half that the potential finds better held (or the nearest pairs, for a disulfide), and the easiest is given. A weaker one may go sooner, and the last ones later. For this record DFT relaxed all but the 50 held atoms of the slab's 181 (Ru₁₀₀Si₃C₂₁H₄₅N₃F₉), in a periodic cell of 13.49 by 13.49 Å at 120° (1.57 nm²) that is 30 Å high.", "dft": "Plane-wave PAW DFT, with a cutoff of 570 eV (around which the plane waves fade out), a 2×2 mesh of k-points shifted from Γ by 0.5 and 0.5 of a step, Gaussian smearing of 0.2 eV and a dipole correction. Structures were converged on r²SCAN+rVV10's own forces, to 0.03 eV/Å unless a doubt says otherwise, by our optimiser, in which a learned potential only chooses the next point. Each energy is then a single point with a search for lower electronic states, magnetic ones included. The values in optB88-vdW, rev-vdW-DF2 and RPBE are such single points on r²SCAN+rVV10's structures, and not those methods' own minima or saddles. RPBE has no dispersion term, so can put a state that dispersion binds, as it does a large adsorbed molecule, far too high.", "search_for_reactions": "The sorts of reaction were chosen by rule, from the molecule's groups and the face's sites. Each was searched with the potential PET-MAD (PET-MAD-S 1.6, learned from r²SCAN without spin), with D3(BJ) added, from many conformers at a few sites of each kind, by climbing from half-made bonds and by driving them. DFT followed the likeliest paths of the likeliest sorts, going by their tops and by how firmly their products are held. A product is its own path's, and a lower one may lie at another site. A saddle has a negative curvature in DFT, and was followed down on both sides. No barrier was searched for between the layer and a path's own start. A lower path, or another reaction altogether, may exist.", "warnings": "The optimiser's points go through the program's interface for dynamics, which can warn of a trajectory's energy whenever the search jumps to an unrelated structure. A real change of electronic state at a given structure shows against its single point, and is then listed as a doubt.", "states": "All of these are r²SCAN+rVV10's, unless a key names another method. An atom's number is its place in the cell, and a bonded neighbour is any atom within about 1.3 times the sum of the covalent radii, which at a saddle can be a mere contact. Energies count from the surface before the step, with any arriving gas far away. An imaginary wavenumber is from DFT's curvature along a direction that the optimiser's model gave, so its size is a lower limit. The dipole is the whole cell's, and is positive where its positive end is on top. Lists of vibrations hold the other atoms still, and so can give a smaller imaginary one. Positions are those of the molecule and the atoms that hold it, with the vacuum along +z."}, "known_errors": ["This method's transition states missed our check against measurements: r²SCAN+rVV10 put 18 of 19, mostly of small molecules on silicon and metals, lower against the gas than experiments do, and was off by 0.38 eV on average (76% of their mean size, or 3.7 decades in a rate at 250 °C), and rev-vdW-DF2 by 0.30 eV (59%). A second check judged r²SCAN+rVV10's mean errors by pass marks that we fixed beforehand. Its measurements are mostly of small molecules, and its desorptions mostly of weakly bound ones, near 200 K. The 55 free-energy barriers to desorption from metals were 22% off, mostly too high, which passes, but is no better than guessing one value for all (rev-vdW-DF2 was 30% off, mostly too low, and misses). Without Au and Ag r²SCAN+rVV10's error is 32%, which would miss. The 31 on bare oxides and graphite were 18% off, which passes (rev-vdW-DF2 was 29% off, and misses). The 20 prefactors of desorption were 1.5 decades off, mostly too high, which only just passes, but is no better than guessing one value for all. The 16 free-energy barriers to a first reaction on metals were 26% off, mostly too low, which misses (rev-vdW-DF2 was 26% off, mostly too low, and misses). The 14 free-energy barriers to a layer's decomposition on metals were 51% off, mostly too high, which misses, and is no better than guessing one value for all (rev-vdW-DF2 was 50% off, and misses). The worst was four times too high, in a perfect layer that left its fragments no free site, and 3 more layers gave no value. The 10 chances that a precursor reacts at a collision were 4.2 decades off, too high in 8, which misses, and is no better than guessing one value for all (rev-vdW-DF2 was 4.0 decades off, too high in 8, and misses). About half of those references are our estimates from the dose that saturates a face, whereas the calculation is for its best site. The 12 chances that H₂ or CH₄ reacts at a collision with a metal were 1.6 decades off, too high in 12, which passes (rev-vdW-DF2 was 1.0 decades off, too high in 10, and passes). The 43 full layers' densities were 27% off, which misses. On metals the outcome was right for 42 of 43 molecules that react on heating, and 18 of 27 that leave whole, which misses. Another 5 of its slowest cases hadn't ended. No rate was checked for a precursor of Mo, Ru or Hf, on a native oxide, or for any precursor on a layer.", "Outside the rates, energies are electronic ones, extrapolated to no smearing, with no zero-point, thermal or entropy terms and no spin–orbit coupling. They hold for this slab and coverage, and the slab's size wasn't varied for this case.", "The layer is one small, perfect patch, and its neighbours' rearranging adds noise to every energy. A molecule beside a gap, a step or an earlier loss may go much sooner. One that has made further bonds to the face or to its neighbours, which this layer leaves out, may go much later.", "These are calculated steps on ideal slabs, and no forecast of whether or where a film grows, even where the methods agree. A rule that we built on such steps called 22 of 50 published cases of selective deposition rightly (44%), where always saying “no selectivity” gets 25."], "doubts": ["Only the scission of one of each molecule's Si–C bonds was searched. Its other bonds may part far sooner.", "Some of these results are doubtful; see the notes after them."], "reactions": [{"sort": "Si–C scission", "equation": "C₇H₁₅F₃NSi* → CH₂* + C₆H₁₃F₃NSi*", "reacting_bonds": {"where_the_path's_search_began": "with the Si brought to a Ru atom bonded to one N and nine Ru, for the first molecule that was tried", "bonds_to_break": ["Si128–C133"], "pairs_that_the_search_drew_together": ["Si128–Ru91"], "bonds_free_to_break_or_stay": ["N147–Ru91"]}, "outcome": "One saddle was found on the path.", "values": [{"quantity": "energy of the highest saddle, from the surface before it", "eV": {"optB88-vdW": 0.23, "rev-vdW-DF2": 0.18, "RPBE": 0.44}}, {"quantity": "reaction energy with all the products on the surface, from the surface before it", "eV": {"optB88-vdW": -0.14, "rev-vdW-DF2": -0.24, "RPBE": 0.15}}], "states": [{"state": "the path's start", "is": "a minimum", "energy_eV": 0.0, "lengths_Å": {"Si128–C133": 1.86, "Si128–Ru91": 3.35, "N147–Ru91": 2.35}}, {"state": "the saddle", "is": "a saddle", "lengths_Å": {"Si128–C133": 2.0, "Si128–Ru91": 3.15, "N147–Ru91": 2.28}, "imaginary_wavenumber_per_cm": 108, "bonded_neighbours_Å": {"Ru91": "N147 2.28, 9 Ru at 2.63 to 2.75", "Si128": "N147 1.83, C141 1.91, C129 1.91, C133 2.00, Ru86 2.64", "C133": "H135 1.10, H134 1.16, Si128 2.00, Ru86 2.10, Ru95 2.20, Ru90 2.26", "N147": "C146 1.47, C148 1.48, Si128 1.83, Ru91 2.28"}, "bader_charges_e": {"Ru91": 0.11, "Si128": 2.71, "C133": -0.99, "N147": -1.4}, "work_function_eV": 3.58, "dipole_e_Å": 1.38}, {"state": "the path's end", "is": "a minimum", "lengths_Å": {"Si128–C133": 2.72, "Si128–Ru91": 2.93, "N147–Ru91": 2.23}, "bonded_neighbours_Å": {"Ru91": "N147 2.23, 9 Ru at 2.62 to 2.77", "Si128": "N147 1.85, C129 1.91, C141 1.93, Ru86 2.38, Ru87 2.87", "C133": "H135 1.09, H134 1.22, Ru90 2.01, Ru86 2.07, Ru95 2.14", "N147": "C146 1.46, C148 1.47, Si128 1.85, Ru91 2.23"}, "bader_charges_e": {"Ru91": 0.14, "Si128": 2.27, "C133": -0.53, "N147": -1.39}, "work_function_eV": 3.69, "dipole_e_Å": 1.28, "other_bonds_since_the_reactants": "Ru86–Si128 and Ru87–Si128 formed"}], "vibrations_at_its_top": {"method": "r²SCAN+rVV10, harmonic, with imaginary wavenumbers written as negative", "moving_atoms": "C2H6RuSi", "zero_point_energy_less_the_reactants_eV": -0.03, "wavenumbers_per_cm": [3091, 3074, 3010, 2998, 2804, 2371, 1455, 1450, 1353, 1258, 1141, 1039, 893, 797, 779, 736, 636, 598, 523, 494, 446, 366, 334, 269, 230, 181, 177, 167, 151, -94]}, "positions_Å": {"the saddle": "Ru86 9.42 5.43 12.43; Ru90 12.12 5.46 12.32; Ru91 8.08 7.82 12.39; Ru95 10.82 7.81 12.28; Si128 8.99 6.18 14.92; C129 9.90 6.31 16.60; C133 10.69 6.28 13.87; H134 10.82 7.40 14.14; H135 11.45 5.80 14.50; C141 7.59 5.01 15.48; C146 6.87 7.91 15.25; N147 8.21 7.81 14.66; C148 8.96 8.96 15.24", "the path's end": "Ru86 9.43 5.44 12.53; Ru87 6.72 5.42 12.34; Ru90 12.20 5.43 12.33; Ru91 8.05 7.83 12.39; Ru95 10.81 7.81 12.29; Si128 8.40 5.95 14.61; C129 9.36 5.74 16.24; C133 10.95 6.21 13.71; H134 10.95 7.40 13.99; H135 11.18 5.88 14.72; C141 6.78 5.07 15.17; C146 6.64 8.07 15.12; N147 7.98 7.75 14.62; C148 8.88 8.68 15.33"}}], "rates": {"about": "Rates are by transition-state theory, from each named method's energies on r²SCAN+rVV10's structures, with a value for each temperature. The spread is the range of the methods' logarithms. rev-vdW-DF2 and optB88-vdW are close kin, so their agreement shows little. Gases are ideal, with their translation, rigid rotation, symmetry number and spin. Calculated vibrations are r²SCAN+rVV10's harmonic ones, of the whole molecule and of the surface's light atoms that it engages. A small imaginary one counts as real, and any under 50 cm⁻¹ is raised to that. Estimated vibrations come from a rule of ours, which turns a gas's rigid motions into soft vibrations and is fitted to calculated ones, so their prefactors are only typical ones. On 919 calculated states, most of them outside that fit, it misses the free energy's thermal part by 12% on average (about 13-fold in a rate at 280 °C), and by far more with bulky ligands, so it's shifted to match a like calculated state where there is one. “At once” marks a constant over kT/h, about 10¹³ s⁻¹, where this theory fails and no spread is given. A reaction's rate is how fast an unreacted site is converted for good, if that were its only reaction. A product can fall back until its by-product leaves, or until a further step uses it up, which is assumed to take a second. Only the time that a site spends unreacted is counted, so a rate can exceed that step's. Tunnelling, other conformers and a weakly bound molecule's free gliding are left out, so the spread isn't the whole error. These are single steps on an ideal face, and not rates of growth.", "celsius": [150, 250, 350, 450], "reactions": [{"equation": "C₇H₁₅F₃NSi* → CH₂* + C₆H₁₃F₃NSi*", "note": "By r²SCAN+rVV10 at 150 °C its product mostly falls back, so its rate rests on the assumed further step, and would be higher if that is quicker, as when its parts move apart on the metal or one of them desorbs.", "vibrations": "calculated and estimated", "over_its_transition_state": {"log10_prefactor_per_second_at_250_C": 12.7, "arrhenius_activation_energy_eV_at_250_C": {"r²SCAN+rVV10": 0.16, "optB88-vdW": 0.22}, "log10_rate_constant_per_second": {"rev-vdW-DF2": [10.7, 11.0, 11.3, 11.5], "optB88-vdW": [10.1, 10.6, 10.9]}}, "log10_reverse_rate_constant_per_second": {"rev-vdW-DF2": [6.6, 7.9, 8.8, 9.5], "optB88-vdW": [7.2, 9.2, 9.8]}, "log10_rate_of_first_reaching_its_product_per_site_per_second": {"rev-vdW-DF2": [10.7, 11.0, 11.3, 11.5], "optB88-vdW": [10.1, 10.6, 10.9]}, "log10_rate_per_site_per_second": {"rev-vdW-DF2": [4.1, 2.0], "optB88-vdW": [2.9, 2.2, 1.7, 1.4]}}]}, "notes_on_the_results": {"doubts": ["In C₇H₁₅F₃NSi* → CH₂* + C₆H₁₃F₃NSi* nothing was followed to the gas. Its products lie where the path ended, which may be far above their lowest places. So the molecule may decompose nearly as fast as it crosses that top."]}, "run_times": ["r²SCAN+rVV10 relaxation, with the learned potential PET-MAD choosing the steps (181 atoms): 777 s on 16 vCPUs (Intel Xeon).", "r²SCAN+rVV10 single point, with a search for lower electronic states, 4 runs (181 atoms): 4,250 to 6,784 s each on 16 vCPUs (Intel Xeon).", "search for the step's paths with the learned potential PET-MAD and D3(BJ) (181 atoms): 3,646 s on 32 vCPUs (AMD EPYC).", "r²SCAN+rVV10 search for saddles and their ends in the DFT code, with the learned potential PET-MAD choosing the steps (181 atoms): 11,157 s on 16 vCPUs (Intel Xeon).", "rev-vdW-DF2 single point, with a search for lower electronic states (181 atoms): 912 s on 16 vCPUs (AMD EPYC).", "optB88-vdW single point, with a search for lower electronic states (181 atoms): 3,159 s on 16 vCPUs (Intel Xeon).", "RPBE single point, with a search for lower electronic states (181 atoms): 2,107 s on 16 vCPUs (Intel Xeon).", "rev-vdW-DF2 single points on 2 structures in the DFT code, with a search for lower electronic states (181 atoms): 1,929 s on 16 vCPUs (AMD EPYC).", "optB88-vdW single points on 2 structures in the DFT code, with a search for lower electronic states (181 atoms): 3,928 s on 16 vCPUs (Intel Xeon).", "RPBE single points on 2 structures in the DFT code, with a search for lower electronic states (181 atoms): 3,725 s on 16 vCPUs (Intel Xeon).", "r²SCAN+rVV10 force constants by finite differences in the DFT code, 2 runs (181 atoms): 4,625 to 4,697 s each on 16 vCPUs (AMD EPYC)."]}